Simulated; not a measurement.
{"formula": "Sr3Pd6PtB2", "space_group": "R-3m", "property": "electric field gradients and quadrupole couplings", "method": {"name": "r²SCAN", "program": "our DFT code", "known_error": "These runs use's own PAW data, which differ from the ground state's."}, "notes": ["The gradients are for atoms at rest. Vzz is the tensor's principal value of largest size. A coupling is the size of eQVzz/h, for the isotope's tabulated quadrupole moment Q (Stone, IAEA, INDC(NDS)-0833, 2021). A site's number counts its element's sites in the structure's order.", "Spin–orbit coupling is left out, which can move the gradients at and beside Pt. In our tests it moved some heavy elements' by next to nothing, and Bi's in Bi₂Se₃ by over half.", "We haven't compared a gradient at Pt with measurement, so the known error doesn't cover it."], "caution": "Some of these results are doubtful; see the notes after them.", "structure": {"cell": {"a": 5.597, "c": 23.248}, "sites": [["Sr", "3a", 0, 0, 0], ["Sr", "6c", 0, 0, 0.145], ["Pd", "18h", 0.1646, 0.8354, 0.3963], ["Pt", "3b", 0, 0, 0.5], ["B", "6c", 0, 0, 0.3306]], "relaxed_in": "r²SCAN", "starting_structure": "a calculated one from the Open Quantum Materials Database"}, "values": {"sites": {"Sr1": {"Vzz_1e21_V_per_m2": 11.8, "asymmetry": 0.0, "isotope": "87Sr", "quadrupole_coupling_size_MHz": 86.8, "highest_NQR_line_MHz": 14.5}, "Sr2": {"Vzz_1e21_V_per_m2": -0.82, "asymmetry": 0.0, "isotope": "87Sr", "quadrupole_coupling_size_MHz": 6.05, "highest_NQR_line_MHz": 1.01}, "Pd": {"Vzz_1e21_V_per_m2": -8.68, "asymmetry": 0.91, "isotope": "105Pd", "quadrupole_coupling_size_MHz": 139, "highest_NQR_line_MHz": 37.2}, "Pt": {"Vzz_1e21_V_per_m2": -30.1, "asymmetry": 0.0, "Vzz_axis": "along c"}, "B": {"Vzz_1e21_V_per_m2": -0.4, "asymmetry": 0.0, "isotope": "11B", "quadrupole_coupling_size_MHz": 0.391, "highest_NQR_line_MHz": 0.196}}}, "ground_state": {"method": "r²SCAN", "program": "our DFT code", "energy_above_hull_meV_per_atom": 3, "magnetic_order": "none"}, "notes_on_the_results": {"notes": ["By Löwdin's projections in our DFT code, Pt's d orbitals hold 9.13 electrons, and dxy + dx²−y² − (dxz + dyz)/2 − dz² is +0.09, with z along the axis of Vzz. These counts move charge from anions to cations, so they compare only between sites with like neighbours, and to about 0.03 electron. A positive imbalance makes Vzz more positive, but uneven p orbitals, which aren't counted, often outweigh it.", "The gradient at Pd and Pt is what is left of large parts that cancel. In our repeats of gradients over 0.3 × 10²¹ V/m² that passed our other checks, our DFT code's and VASP's sizes differed by over a quarter at 3 of 36 sites of Pd.", "At Sr1, Sr2, Pd and B, a coarser mesh of k-points may change the gradient by up to a quarter, or by 0.04 × 10²¹ V/m² where it is small.", "Where the asymmetry is near 1, Vzz's sign and axis say little."]}, "run_times": {"this_property": ["Our DFT code, r²SCAN single point with electric field gradients (12 atoms, 1,323 k-points): 1.9 min on 4 vCPUs (Intel Xeon).", "Our DFT code, r²SCAN single point with electric field gradients on a coarser k-mesh as a check (12 atoms, 500 k-points): 60 s on 4 vCPUs (Intel Xeon).", "Our DFT code, r²SCAN single point (12 atoms, 500 k-points): 31 s on 4 vCPUs (AMD EPYC).", "Together these used 14 vCPU-minutes."]}}